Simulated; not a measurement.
{"property": "capture of carriers at a defect's level", "host": "α-quartz SiO₂", "formula": "SiO2", "space_group": "P3_221", "defect": "Cd on a site of Si", "symbol": "Cd_Si", "level": "(-1/-2)", "series": ["Capture at the levels of Cd_Si in α-quartz SiO₂", "Capture at the (-1/-2) level of Cd_Si in α-quartz SiO₂, alone and with a neighbouring defect", "Capture at the (-1/-2) level of defects on a site of Si in α-quartz SiO₂", "Capture at the (-1/-2) level of Cd on a cation's site, in several hosts"], "method": "Every value is calculated by DFT, and not measured, in our plane-wave PAW DFT code. Each is under its method's name: the screened hybrid HSE06; DD-r²SCAN, which is r²SCAN with a share of 1/ε∞ = 0.417 of unscreened exact exchange; the middle-range hybrid HISS; or plain r²SCAN, whose gap is too narrow. The cell has 144 sites, on r²SCAN's lattice, with one mean-value k-point and smooth cutoffs centred on 510 eV (HSE06 and HISS) and 540 eV (DD-r²SCAN and r²SCAN). Each charge's start came from a search of many sites, shapes and spins in r²SCAN and HSE06. HSE06 relaxed those starts. To find two states that a downhill path joins, one charge's structure is then given the other charge and relaxed. Each method relaxed both states at those spins, and followed each along the line through the minima, with closed shells kept unpolarised. Lower electronic states were searched for at both minima's structures, and not at the other points. The points take a looser SCF tolerance than the default, which moved a test's energy by under 0.2 meV. Where the carrier leaves its orbital on the defect, the difference of the two curves is extended as a straight line. Levels have Kumagai and Oba's correction (Phys. Rev. B 89, 195205), and count from that method's own band edges. The ions beyond the cell are added, as a second vibration that a point charge displaces, to the relaxation energies, Huang–Rhys factors, light, barriers and cross-sections. Cross-sections follow Alkauskas, Yan and Van de Walle (Phys. Rev. B 90, 075202), on each method's anharmonic curves. All take HSE06's electron–phonon coupling with the bands within 26 meV of the edge, uncorrected for the cell's charge, and a point charge's Sommerfeld factor at HSE06's harmonic mean mass. That analysis is by our own code. There is no spin–orbit coupling, dispersion term, vibrational entropy or narrowing of the gap by vibrations.", "lab_check": {"result": "This kind missed most of the marks that were set before it was compared with measurements. Only its levels passed. The figures are HSE06's, mostly for Si, Ge and GaN, and no gate oxide or silicon nitride was checked.", "levels": "Passed in HSE06 and DD-r²SCAN, and missed in the other two. 55 of 57 were found, and missed by 0.13 eV on average (10% of the gap), and by up to 0.67. DD-r²SCAN's missed by 0.13, HISS's by 0.18 and r²SCAN's by 0.28. Differences within a host missed by 0.14 eV, which is 90% of their mean size, though those over 0.2 eV had the right sign in 93% of pairs. The only three in oxides (Ga₂O₃ and ZnO) were all about 0.4 eV too shallow (34 to 71% of their depth). HSE06's gaps of GaN and AlN are 8% too narrow, and the other hybrids' 5 to 16% too wide. Oxides' gaps may be further off.", "relaxation_energies": "Missed. 20 were too large by 0.17 eV on average (53% of the measured mean), as an offset and not a factor, and the other hybrids' were larger still. In GaN about 0.07 eV of that comes from how the measured ones are defined. Changes within a host were good to 28%, and those over 0.1 eV had the right sign in 96% of pairs. Ten phonon energies were 37% too low, largely as they leave out the ions beyond the cell.", "light": "Missed. All 16 energies were too low, by 0.45 eV on average (17%; DD-r²SCAN's missed by 12% and HISS's by 11%) and by up to 1.3 in ZnO, though changes over 0.2 eV within a host all had the right sign. Ten widths in GaN were within 11% on average, but their order was unreliable.", "cross_sections": "Missed badly. 30 of 44 got a value. The 16 that release under three times their relaxation energy were off by a median factor of 10, and by up to 10⁵. The other 14 were off by a median factor of about 6,000, and by up to 10¹⁰ or more, nearly all too low, as were all 7 at attractive centres.", "barriers": "Missed. The cross-sections' own had a value for only 11, which missed by 0.02 eV on average, or as much as their size. Of the 16 classical barriers on the curves, 8 were under 0.1 eV, and the rest were 0.12 to 2.3 eV. So a high barrier or a small cross-section here doesn't show that the real capture is slow."}, "known_error": "A random sample, of 69 levels of 25 defects, was repeated in HSE06 in a cell about twice as large, at one k-point. In gaps over 2 eV the levels moved by 0.3% of the gap on average, the relaxation energies by 1.5% of their mean and the barriers by 5% of theirs. In narrower gaps those were 1.3%, 7% and 27%, the last mostly in a few cases. Cross-sections typically moved under twofold, but at worst by over 10⁵ (in Ge). By the later, fuller set of those repeats, about one in nine distances between the minima, and one in seven Huang–Rhys factors, moved by 10% or more. Searching 26 crossings in all coordinates changed their barriers by about 20% of their mean, and lowered 5 by over 0.1 eV. In a small cell, VASP's HSE06 repeated 172 sums of the two relaxation energies to 0.3% of their mean in the wider gaps, and to 0.5% in the narrower. In one more it ended in another electronic state, and was 55% higher. A barrier that rests on an extended curve is rough. Searching 47 defects again, with three times the random moves, found a state that was over 0.1 eV lower at 5 of their 154 stable charges (3%), all in oxides.", "definitions": "Q is the mass-weighted distance along the straight line from the higher charge's minimum (x = 0) to the lower's (x = 1). A charge's relaxation energy is its energy at the other's structure above its own minimum. Its phonon energy is from the cell's curvature along Q about that minimum, and its Huang–Rhys factor counts the phonons in its relaxation. A barrier on the curves is the least classical energy at which the two states meet, with the carrier at its band's edge. Tunnelling or a crossing off the line can make a real activation energy far lower, and a repulsive centre's field adds to it. Marcus's is (released − λ)²/4λ, for the mean relaxation energy λ, where the two are within twofold. A capture is inverted if it releases more than the final charge's relaxation energy. Light's energies are vertical ones, between the level and that band's edge. They're given where they lie in the gap and both charges keep the carrier on the defect, and don't show that it glows. A width is at half height, for a Gaussian. It takes one vibration along the line for all those in the cell, and so is narrower than they would give wherever soft and stiff ones both take part. A cross-section is for direct capture by many phonons alone, into one final structure, and is the coefficient over √(3kT/m), with the density-of-states mass. It leaves out capture through excited or hydrogen-like states, other vibrations, Auger capture and light, so a real one can be far larger. The carrier is taken to be in its band, though many oxides trap holes by themselves. A host's atom between the sites, with an empty site beside it, has sometimes just swung aside by about 1 Å, with its bonds whole. A small v is a vacancy.", "notes_with_values_in_HSE06_unless_they_name_another_method": ["Some of these results are doubtful; see the notes after them."], "band_gap_eV": {"HSE06": 7.82, "DD-r²SCAN": 10.58, "HISS": 8.97, "r²SCAN": 6.61}, "level_above_valence_band_eV": {"HSE06": 3.13, "DD-r²SCAN": 5.03, "HISS": 3.85, "r²SCAN": 2.61}, "distance_between_the_minima_u½Å": {"HSE06": 5.94, "DD-r²SCAN": 5.92, "HISS": 5.87, "r²SCAN": 1.95}, "longest_move_of_an_atom_Å": {"HSE06": 0.45, "DD-r²SCAN": 0.45, "HISS": 0.45, "r²SCAN": 0.19}, "part_of_each_relaxation_energy_from_ions_beyond_the_cell_eV": 0.33, "states": [{"charge": -1, "net_spin_μB": 1, "structure_in_HSE06": "One Cd lies 0.58 Å from a 4-fold site of Si, with 4 O at 2.03 to 2.40 Å.", "relaxation_energy_eV": {"HSE06": 0.81, "DD-r²SCAN": 1.52, "HISS": 1.29, "r²SCAN": 0.67}, "phonon_energy_meV": {"HSE06": 16, "DD-r²SCAN": 17, "HISS": 17, "r²SCAN": 28}, "Huang_Rhys_factor": {"HSE06": 32.0, "DD-r²SCAN": 71.0, "HISS": 58.0, "r²SCAN": 15.0}}, {"charge": -2, "net_spin_μB": 0, "structure_in_HSE06": "One Cd lies on a 4-fold site of Si, with 4 O at 2.09 to 2.10 Å.", "relaxation_energy_eV": {"HSE06": 1.69, "DD-r²SCAN": 1.83, "HISS": 1.81, "r²SCAN": 0.7}, "phonon_energy_meV": {"HSE06": 21, "DD-r²SCAN": 22, "HISS": 22, "r²SCAN": 29}, "Huang_Rhys_factor": {"HSE06": 67.0, "DD-r²SCAN": 69.0, "HISS": 68.0, "r²SCAN": 15.0}}], "electron_capture": {"reaction": "Cd_Si(-1) + e⁻ → Cd_Si(-2)", "centre": "repulsive", "energy_released_eV": {"HSE06": 4.69, "DD-r²SCAN": 5.55, "HISS": 5.12, "r²SCAN": 4.0}, "barrier_rests_on_an_extended_curve_in": "HSE06", "barrier_on_the_curves_eV": {"HSE06": "over 2.5", "DD-r²SCAN": "over 2.5", "HISS": 2.09, "r²SCAN": "over 2.5"}, "Marcus's_barrier_eV": {"DD-r²SCAN": 2.25, "HISS": 2.07, "r²SCAN": "over 2.5"}, "emitted_light_eV": {"HSE06": 3.0, "DD-r²SCAN": 3.72, "HISS": 3.32, "r²SCAN": 3.3}, "its_width_at_0_K_eV": {"DD-r²SCAN": 0.6, "HISS": 0.6, "r²SCAN": 0.54}, "absorbed_light_that_frees_the_carrier_eV": {"HSE06": 5.5, "DD-r²SCAN": 7.07, "HISS": 6.41, "r²SCAN": 4.67}, "doubts_on_the_cross_section": "A point charge overstates the repulsion of so heavy or weakly screened a carrier.", "direct_multiphonon_cross_section_at_300_K_cm²": {"HSE06": "under 1e-24", "DD-r²SCAN": "under 1e-24", "HISS": "under 1e-24"}, "in_HSE06": {"coupling_eV_per_u½Å": 0.0024, "coupling_taken_at": "Cd_Si(-2)", "Sommerfeld_factor_at_300_K": 3.5e-05}}, "hole_capture": {"reaction": "Cd_Si(-2) + h⁺ → Cd_Si(-1)", "centre": "attractive", "energy_released_eV": {"HSE06": 3.13, "DD-r²SCAN": 5.03, "HISS": 3.85, "r²SCAN": 2.61}, "barrier_rests_on_an_extended_curve_in": "DD-r²SCAN, HISS and r²SCAN", "barrier_on_the_curves_eV": {"HSE06": "not found, as the level stops moving", "DD-r²SCAN": "over 2.5", "HISS": 1.31, "r²SCAN": 1.61}, "Marcus's_barrier_eV": {"DD-r²SCAN": 1.69, "HISS": 0.86, "r²SCAN": 1.35}, "emitted_light_eV": {"HSE06": 2.32, "DD-r²SCAN": 3.51, "HISS": 2.56, "r²SCAN": 1.94}, "its_width_at_0_K_eV": {"HSE06": 0.49, "r²SCAN": 0.53}, "absorbed_light_that_frees_the_carrier_eV": {"HSE06": 4.82, "DD-r²SCAN": 6.86, "HISS": 5.65, "r²SCAN": 3.31}, "doubts_on_the_cross_section": "An attractive centre often captures much faster through its hydrogen-like states.", "direct_multiphonon_cross_section_at_300_K_cm²": {"DD-r²SCAN": "under 1e-24", "HISS": 1.1e-22}, "in_HSE06": {"coupling_eV_per_u½Å": 0.01, "coupling_taken_at": "Cd_Si(-2)", "Sommerfeld_factor_at_300_K": 130.0}}, "agreement_between_methods": {"the_level_lies": {"in the gap's lower half": "HSE06, DD-r²SCAN, HISS and r²SCAN"}, "the_lower_barrier_on_the_curves_is": {"neither, within 0.05 eV or both too high": "DD-r²SCAN", "the hole's": "HISS and r²SCAN"}, "the_electron's_capture_is": {"inverted": "HSE06, DD-r²SCAN, HISS and r²SCAN"}, "the_hole's_capture_is": {"inverted": "HSE06, DD-r²SCAN, HISS and r²SCAN"}, "range_of_λ_among_the_hybrids_as_percent_of_its_mean": 29}, "atoms_in_HSE06": {"orbital_that_takes_the_carrier": "By Löwdin's projections at x = 0.5 and one k-point, which can make like atoms differ, it has 66% on O4 (mostly p) and 12% on O2 (mostly p), and 0% on the half of the atoms that is furthest from the defect.", "bonds_and_near_distances_that_change_most_Å_from_-1_to_-2": ["O4–Cd1 2.403 → 2.102", "Si1–O4 1.655 → 1.548", "O1–Cd1 2.029 → 2.090", "O2–Cd1 2.056 → 2.104", "Si1–O6 1.601 → 1.646", "Si1–O5 1.600 → 1.645"], "columns": "atom | place at x = 0, in Å from the defect's middle | move to x = 1, in Å | moments at x = 0 and 1, in μB | Bader charges likewise", "nearest_atoms": ["Cd1 | 0.00 0.00 0.00 | 0.29 -0.19 0.30 | 0.01 0.00 | 1.34 1.35", "O1 | -1.14 1.16 1.22 | 0.14 0.18 -0.30 | 0.00 0.00 | -1.53 -1.56", "O2 | 1.71 0.30 -1.10 | -0.12 0.01 -0.18 | 0.03 0.00 | -1.50 -1.55", "O3 | -0.94 -1.82 -0.19 | -0.10 0.13 -0.10 | 0.00 0.00 | -1.54 -1.55", "O4 | 1.54 -0.74 1.69 | 0.02 0.03 0.19 | 0.84 0.00 | -0.88 -1.55", "Si1 | 2.01 -2.26 2.15 | -0.04 0.09 0.04 | 0.04 0.00 | 3.33 3.32", "O5 | 2.00 -3.29 0.93 | -0.05 0.04 0.02 | 0.01 0.00 | -1.67 -1.68", "O6 | 0.94 -2.64 3.28 | 0.06 -0.20 0.06 | 0.05 0.00 | -1.65 -1.68"]}, "curves_in_HSE06": {"columns": "x | Q in u½Å | the cell's energy in eV above its own minimum, of Cd_Si(-1) | of Cd_Si(-2). Brackets mark a point that the curve leaves out, as one charge's electrons are changing their state there or before it, and a dash one that wasn't obtained.", "points": ["-1.29 | -7.67 | 2.615 | (6.889)", "-0.98 | -5.84 | 1.420 | (5.057)", "-0.68 | -4.04 | 0.628 | (3.594)", "-0.39 | -2.32 | 0.191 | (2.488)", "0.00 | 0.00 | 0.000 | (1.357)", "0.25 | 1.49 | 0.061 | (0.813)", "0.50 | 2.97 | 0.195 | 0.392", "0.75 | 4.46 | 0.319 | 0.108", "1.00 | 5.94 | 0.473 | 0.000", "1.29 | 7.68 | 0.792 | 0.181", "1.52 | 9.05 | (1.280) | 0.626", "1.76 | 10.46 | – | 1.422", "2.00 | 11.88 | – | 2.619"]}, "repeats": {"HSE06_in_72_sites_at_one_k_point": {"note": "An atom ended 0.4 Å from its start.", "level_above_valence_band_eV": 3.12, "distance_u½Å": 6.29, "relaxation_energies_eV": [0.79, 1.49], "barriers_eV": {"electron": 2.01, "hole": "not found, as too few points count"}, "sum_of_that_cell's_own_two_relaxation_energies_at_those_structures_eV": {"HSE06 in our DFT code": 1.443, "HSE06 in VASP 6.6.1, at 600 eV": 1.432, "the RPA on HSE06's orbitals, in our DFT code, for which one k-point is rough, above all in a narrow gap": 1.377}}, "HSE06_in_288_sites_at_one_k_point": {"note": "An atom ended 0.3 Å from its start.", "level_above_valence_band_eV": 3.11, "distance_u½Å": 5.9, "relaxation_energies_eV": [0.8, 1.68], "barriers_eV": {"electron": 1.75}, "cross_sections_at_300_K_cm²": {"electron": "under 1e-24", "hole": 1.4e-18}}}, "host_crystal": {"primitive_cell_Å": ["4.9192 0.0000 0.0000", "-2.4596 4.2602 0.0000", "0.0000 0.0000 5.4160"], "supercell_matrix": [[-2, 1, 0], [-2, -3, 0], [2, 1, 2]], "nearest_image_Å": 13, "means_over_directions_in_r²SCAN": {"optical_permittivity": 2.4, "static_permittivity": 4.5, "mean_longitudinal_optical_phonon_meV": 124}, "masses_of_one_band_and_valley_in_HSE06": {"electron": {"density_of_states": 0.49, "harmonic_mean": 0.49}, "hole": {"density_of_states": 4.2, "harmonic_mean": 3.0}}}, "notes_on_the_results": {"notes_with_values_in_HSE06_unless_they_name_another_method": ["In HSE06 the level stops moving along the line before it reaches the valence band. An excited state, which an extended curve may follow, or other motions could still take it there, so this doesn't show that holes are captured slowly.", "In HSE06 the carrier moves to other atoms on the way to the valence band, and the curves follow it. Its first orbital might still reach the band.", "In HSE06, DD-r²SCAN and HISS the carrier changes its orbital on the defect between the minima. The curves keep to one orbital, so barriers beyond that change are less sure.", "In r²SCAN an atom ended over 0.25 Å from its start, so the values are for another structure than HSE06's.", "A level that involves a strongly relaxed state can depend on the cell. "]}, "run_times": ["HSE06 relaxation and search for lower electronic states in our DFT code, 3 runs (144 atoms): 15 to 24 s each on one H200.", "HSE06 in our DFT code: both charges' relaxations, the points of both curves, and the searches for lower electronic states, 2 runs (72 to 144 atoms): 104 to 137 s each on one H200.", "HSE06 relaxation of the perfect supercell, and band edges in the primitive cell, in our DFT code, 3 runs (72 to 288 atoms): 14 to 18 s each on one H200.", "HSE06 electron–phonon couplings with the band edges in our DFT code, 2 runs (144 to 288 atoms): 118 to 398 s each on one H200.", "DD-r²SCAN in our DFT code: both charges' relaxations, the points of both curves, and the searches for lower electronic states (144 atoms): 262 s on one H200.", "DD-r²SCAN relaxation of the perfect supercell, and band edges in the primitive cell, in our DFT code (144 atoms): 14 s on one H200.", "HISS in our DFT code: both charges' relaxations, the points of both curves, and the searches for lower electronic states (144 atoms): 233 s on one H200.", "HISS relaxation of the perfect supercell, and band edges in the primitive cell, in our DFT code (144 atoms): 24 s on one H200.", "r²SCAN in our DFT code: both charges' relaxations, the points of both curves, and the searches for lower electronic states (144 atoms): 500 s on 32 vCPUs (AMD EPYC).", "r²SCAN relaxation of the perfect supercell, and band edges in the primitive cell, in our DFT code (144 atoms): 10 s on 32 vCPUs (AMD EPYC).", "HSE06 in our DFT code: both charges' relaxations, the points of both curves, and the searches for lower electronic states (288 atoms): 492 s on one H100.", "two points in the RPA on HSE06's orbitals in our DFT code, in the small cell, 2 runs (72 atoms): 113 to 192 s each on one H200."]}